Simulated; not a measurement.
{"formula": "ScMg2Cu3", "space_group": "P4/mmm", "property": "plasma frequency and Fermi velocity", "method": {"name": "r²SCAN", "program": "The DFT code and BoltzTraP2 26.3.1", "known_error": "In our tests on 28 metals, its plasma frequencies missed the measured ones by 13% in the median and were mostly too high, most of all in the magnets Fe and FeSn, at 1.7 and 2.6 times the measured."}, "notes": ["BoltzTraP2 interpolated the bands from 510 irreducible k-points. The sums over the Fermi surface are at 300 K, without spin–orbit coupling. The plasma frequency is Drude's, unscreened. All electrons are taken to have one mean free path λ, which isn't calculated. Correlations that make electrons heavier are left out."], "values": {"plasma_frequency_eV": 5.85, "rms_fermi_velocity_1e5_m_per_s": 6.99, "resistivity_times_mean_free_path_1e-16_ohm_m2": 10.8, "lowest_plasma_frequency_eV": 5.47, "highest_plasma_frequency_eV": 6.02, "resistivity_times_mean_free_path_along_best_axis_1e-16_ohm_m2": 10.5, "resistivity_times_mean_free_path_along_worst_axis_1e-16_ohm_m2": 11.5}, "structure": {"cell": {"a": 3.165, "c": 9.505}, "sites": [["Sc", "1a", 0, 0, 0], ["Mg", "2g", 0, 0, 0.3363], ["Cu", "1d", 0.5, 0.5, 0.5], ["Cu", "2h", 0.5, 0.5, 0.1717]], "relaxed_in": "r²SCAN", "starting_structure": "a calculated one from the Alexandria database"}, "ground_state": {"method": "r²SCAN", "program": "dft", "energy_above_hull_meV_per_atom": 59, "magnetic_order": "none"}, "notes_on_the_results": {"notes": ["The plasma frequency is 6.02 eV in the ab plane and 5.47 along c, with a root mean square of 5.85. On their own k-mesh, these sums have 0.42 states per eV and atom at the Fermi level.", "The resistivity times λ is 10.5 × 10⁻¹⁶ Ω m² in the ab plane and 11.5 along c, with a harmonic mean of 10.8."]}, "run_times": {"this_property": ["r²SCAN single point with band energies, 4 runs (6 atoms, 486 k-points): from 12 s (bands at 84 k-points) to 30 s (bands at 320 k-points) on 4 vCPUs (AMD EPYC), summing to 79 s.", "r²SCAN single point with band energies (6 atoms, 486 k-points, bands at 510 k-points): 7 s on 16 vCPUs (AMD EPYC).", "BoltzTraP2, band interpolation and Boltzmann transport, 3 runs (6 atoms, 4 bands): from 12 s (84 irreducible k-points) to 12 s (510 irreducible k-points) on 4 vCPUs (AMD EPYC), summing to 36 s.", "Together these used 9.5 vCPU-minutes."]}}